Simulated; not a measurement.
{"material": "amorphous Ga₃₉Sn₃₂In₂₉ oxide", "nominal_atomic_percent": {"Ga": 14.66, "In": 10.9, "O": 62.41, "Sn": 12.03}, "how_its_cells_were_made": "The learned potential PET-MAD-S 1.6 cooled 6 melts of about 102 atoms (starting temperature 3300 to 3500 K) at 72 to 77 K/ps, with its pressure corrected to DFT's, to 45% of their starting temperature, and then to 300 K in a few ps. VASP, in r²SCAN+rVV10 without spin, then relaxed each glass's atoms and volume at 0 K. Springs kept the hot anions from pairing. So fast a quench leaves more disorder than a real glass has, and the composition may really crystallise or unmix.", "cell": "Number 4 of 6. One cell's values scatter about the glass's.", "atoms_in_the_cell": {"Ga": 15, "In": 11, "O": 63, "Sn": 12}, "structure": {"method": "A learned potential's quench, last relaxed in r²SCAN+rVV10 by our DFT code.", "cubic_cell_side_angstrom": 10.768, "positions_angstrom": {"Ga": [[6.4, 4.25, 7.52], [2.9, 8.57, 3.3], [8.7, 1.5, 2.97], [8.95, 9.51, 7.6], [8.9, 0.82, 5.84], [4.95, 7.18, 5.04], [0.51, 3.64, 2.48], [6.45, 9.74, 4.96], [3.27, 4.78, 3.84], [3.54, 4.17, 0.55], [1.33, 3.66, 9.57], [7.73, 8.18, 2.72], [6.14, 5.2, 2.48], [5.74, 0.06, 2.31], [7.29, 7.02, 0.01]], "In": [[10.23, 6.67, 8.53], [8.73, 3.94, 4.78], [0.03, 6.62, 3.86], [4.22, 9.73, 7.59], [9.3, 3.28, 8.1], [2.91, 1.25, 3.28], [3.92, 2.48, 7.31], [7.73, 6.71, 6.03], [0.22, 1.22, 0.45], [1.11, 9.0, 10.11], [9.5, 4.94, 0.33]], "O": [[3.08, 7.69, 4.93], [9.49, 0.26, 1.79], [7.76, 4.3, 1.17], [0.13, 3.31, 0.45], [2.78, 7.95, 0.31], [5.57, 6.16, 6.57], [4.16, 9.84, 9.68], [4.16, 0.87, 1.63], [2.28, 4.06, 7.93], [5.18, 0.54, 4.19], [0.31, 8.43, 5.08], [7.68, 10.03, 8.9], [0.36, 2.08, 8.8], [5.59, 3.09, 6.24], [5.17, 8.91, 5.97], [4.69, 5.97, 3.56], [1.87, 10.75, 0.19], [7.93, 10.01, 6.02], [6.24, 10.04, 0.66], [6.78, 7.72, 4.47], [6.82, 1.76, 2.24], [3.19, 7.54, 7.78], [10.25, 10.73, 6.95], [2.74, 2.71, 10.58], [2.09, 2.13, 6.05], [5.4, 1.77, 10.03], [4.81, 4.29, 8.49], [6.75, 4.21, 3.9], [0.52, 8.48, 8.16], [1.52, 7.53, 2.65], [2.3, 10.0, 6.71], [5.38, 0.72, 7.41], [9.96, 0.67, 4.31], [1.9, 10.16, 3.44], [8.01, 4.73, 6.81], [0.76, 6.15, 6.64], [9.56, 8.27, 3.06], [2.93, 1.07, 8.48], [8.26, 1.69, 7.33], [8.04, 1.41, 10.45], [5.24, 4.13, 1.13], [0.21, 7.13, 10.55], [8.32, 8.37, 0.78], [2.4, 5.23, 10.25], [5.61, 7.24, 10.15], [1.25, 1.97, 2.37], [9.05, 5.94, 4.59], [4.47, 8.94, 2.42], [3.96, 3.01, 3.78], [1.22, 4.59, 4.12], [10.51, 4.67, 9.05], [6.87, 6.75, 1.86], [7.17, 9.92, 3.22], [3.2, 4.91, 5.77], [7.24, 3.32, 9.01], [8.43, 6.09, 9.75], [8.78, 7.71, 7.45], [10.26, 3.28, 6.18], [10.17, 10.29, 10.11], [7.81, 1.9, 4.69], [10.76, 5.45, 1.94], [2.65, 4.87, 2.03], [9.56, 3.15, 3.02]], "Sn": [[10.68, 9.78, 3.6], [4.69, 8.61, 0.4], [1.64, 6.4, 0.98], [3.59, 0.89, 10.44], [1.65, 8.06, 6.5], [3.74, 5.68, 7.6], [1.22, 0.85, 7.39], [1.28, 4.17, 6.13], [6.87, 1.15, 8.65], [8.32, 10.21, 0.14], [6.71, 2.84, 0.41], [5.86, 2.47, 4.33]]}}, "density": {"method": "The volume that VASP's r²SCAN+rVV10 gave after the learned potential's quench.", "known_error": "It was 4% from the measured density (root mean square) in 45 oxide glasses and dense films.", "g_per_cm3": 6.31}, "thermal_conductivity": {"method": "Calculated by the harmonic theory of Allen and Feldman, in r²SCAN+rVV10 without spin, by our plane-wave PAW DFT code. That relaxed the cell's atoms again at its volume, to 0.003 eV/Å, and found its force constants by perturbation theory, at 500 eV and Γ. They were interpolated to 4×4×4 wavevectors, with the long-ranged forces of the Born charges. A mode's diffusivity sums its couplings to the others by the heat flux, and we gave that sum's delta function a Gaussian's standard deviation of 1 meV, which is four spacings of the lower half of the modes. The modes have Bose–Einstein statistics, and the structure is frozen at every temperature. Anharmonicity, the long free paths of sound waves, any electrons' heat and a film's interfaces are left out.", "known_error": "It usually reads low, and it failed its check on films. For about 55 bulk oxide glasses at room temperature, it gave a median 0.8 of the measured value, and 0.65 to 1.1 for eight in ten. About a quarter of those were measured as diffusivities, which we multiplied by our own heat capacities. For 19 oxide and nitride films the median was 0.8 too, but that range was 0.5 to 1.6, and it predicted the changes between one laboratory's films no better than assuming none. In–Zn and In–Ga–Zn oxides read 0.45 to 0.75, and no oxide of Hf or Zr could be checked. Other temperatures are nearly unchecked, and the cold values can be much lower still, as Si₃N₄'s was at 100 K.", "at_300_k_w_per_m_k": 0.812, "along_x_y_and_z_at_300_k_w_per_m_k": [0.843, 0.839, 0.752], "by_temperature_w_per_m_k": {"100 K": 0.44, "150 K": 0.587, "200 K": 0.689, "250 K": 0.761, "300 K": 0.812, "400 K": 0.875, "500 K": 0.909, "600 K": 0.93}}, "dielectric_response": {"method": "Perturbation theory in r²SCAN+rVV10 by our DFT code, on a shifted 2×2×2 mesh, with the ions' part from the harmonic modes at Γ. One soft mode can dominate that part in a cell.", "known_error": "These weren't themselves checked against measurements. In 356 oxide cells both constants were a median 2% above those of a method in VASP, whose static constant erred by about 25% against measured oxides. That one was 1.6 to 1.8 times too high for five of nine films with much La or Zr, and only 0.4 to 0.6 of the four highest measured constants, those of Nb₂O₅, SrTa₂O₆, LaLuO₃ and a bismuth borate.", "electronic_dielectric_constant": 4.13, "static_dielectric_constant": 16.1, "mean_born_charges_e": {"Ga": 3.09, "In": 3.31, "O": -2.07, "Sn": 4.0}}, "run_times": ["r²SCAN+rVV10 relaxation, perturbation theory with a field and Allen–Feldman sums in our DFT code (101 atoms): 798 s on 16 vCPUs (AMD EPYC)."]}